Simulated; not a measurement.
{"series": "the step X–H → bare X + H in a nearby bond, in a cell of charge +1 (X is the site's own atom), at the dangling bonds in a stack of Al₂O₃ on In-terminated InP(001)", "what_changes": "the site", "about": "These values are gathered from the members' own records, and the series may have further members that aren't given here. A pair of members is compared in the methods that have both. The methods disagree on it if two put it in opposite orders, each by more than any stated margin, and it's otherwise too close to tell if one is within that margin. Signs are counted likewise. A percentage is null where the mean size is within the margin. Agreement between methods doesn't show that they're right.", "quantities": [{"quantity": "the reverse barrier, in eV", "methods_and_checks": ["Plane-wave PAW DFT, with waves that fade out about a cutoff of 510 eV and end at 561, the one k-point (¼, ¼, ¼) and 0.01 eV of Gaussian smearing. A learned potential proposed each route, and r²SCAN and HSE06 each relaxed its ends and its elastic band, unless a member's note says otherwise. The other hybrids are single points on HSE06's path, and the other functionals on r²SCAN's. Each member has its own lowest route, so the partner atoms can differ, as well as what the series changes. A route has a start and an end. Each is this route's own local minimum, with the reactants or the products side by side, and their lowest form can lie well under it. Against 10 measured activation energies of H₂'s reaction with dangling bonds and of the H's loss, with zero-point terms, HSE06 was 0.35 eV off on average (16% of their size). That missed our marks, but beat predicting no change between like cases. The others' mean misses were: HISS 0.36 eV (17%), r²SCAN 0.39 eV (18%). At the Si and Ge of a channel, its barriers counted from H₂ in the gas were on average 0.33 eV too low (21%), and its energies to free an H atom 0.48 eV too high (18%). Some of the measured barriers count from H₂ dissolved in the oxide, which could move that first error by 0.1 eV (6%) either way. Those are all in Si, SiGe, SiC or SiO₂, and no other material's, passivant's or step's energy was checked. For Al₂O₃ on In-terminated InP(001), the HSE06 barrier for electrons from the valence edge of InP into amorphous Al₂O₃, as a mean over its interfaces, is 0.16 eV (4%) over the median of 2 laboratories' measurements, which span 0.6 eV. On Al₂O₃ on In-terminated InP(001): The disorder of so small a cell leaves a built-in field of about 0.5 V/nm in the film, in HSE06, which shifts its levels with depth."], "members": [{"member": "a dangling bond on In, backed by two P and one O, at H114, 0.5 Å into the InP from interface 1, the upper cation-terminated (001) face of InP under Al₂O₃", "note": "In HSE06 and r²SCAN H263 ends on P93 alone, and not midway in a bond.", "HSE06": 0.74, "HISS": 0.76, "r²SCAN": 0.71}, {"member": "a dangling bond on In, backed by two P and one O, at H122, 0.4 Å into the InP from interface 2, the lower cation-terminated (001) face of InP under Al₂O₃", "note": "In HSE06 In2 doesn't end bare, but bonded to O121 too. In HSE06 and r²SCAN H263 ends on P10 alone, and not midway in a bond. In r²SCAN another route's end, with the products placed otherwise, lies 0.66 eV under this one's, so the barrier from there is that much higher. The two paths differ in whether In1–O121 changes, so some of the functionals' spread may come from that.", "HSE06": 0.6, "HISS": 0.8, "r²SCAN": 0.46}], "agreement": {"margin": 0.05, "all methods": {"on_each_member's_sign": {"agree": 2, "disagree": 0}, "on_each_pair's_order": {"agree": 0, "disagree": 0, "too_close_to_tell": 1}}, "HISS against HSE06": {"on_each_member's_sign": {"agree": 2, "disagree": 0}, "on_each_pair's_order": {"agree": 0, "disagree": 0, "too_close_to_tell": 1}, "mean_difference": 0.11, "mean_absolute_difference_as_percent_of_the_mean_size": 16.4, "mean_absolute_difference_in_changes_between_members_as_percent_of_their_mean_size": 128.6}, "r²SCAN against HSE06": {"on_each_member's_sign": {"agree": 2, "disagree": 0}, "on_each_pair's_order": {"agree": 1, "disagree": 0}, "mean_difference": -0.085, "mean_absolute_difference_as_percent_of_the_mean_size": 12.7, "mean_absolute_difference_in_changes_between_members_as_percent_of_their_mean_size": 78.6}}}, {"quantity": "the top's height over the separated reactants, with the site neutral, any molecule in the gas and any carrier at the band edge of InP, in eV", "methods_and_checks": ["Plane-wave PAW DFT, with waves that fade out about a cutoff of 510 eV and end at 561, the one k-point (¼, ¼, ¼) and 0.01 eV of Gaussian smearing. A learned potential proposed each route, and r²SCAN and HSE06 each relaxed its ends and its elastic band, unless a member's note says otherwise. The other hybrids are single points on HSE06's path, and the other functionals on r²SCAN's. Each member has its own lowest route, so the partner atoms can differ, as well as what the series changes. A route has a start and an end. Each is this route's own local minimum, with the reactants or the products side by side, and their lowest form can lie well under it. Against 10 measured activation energies of H₂'s reaction with dangling bonds and of the H's loss, with zero-point terms, HSE06 was 0.35 eV off on average (16% of their size). That missed our marks, but beat predicting no change between like cases. The others' mean misses were: HISS 0.36 eV (17%), r²SCAN 0.39 eV (18%). At the Si and Ge of a channel, its barriers counted from H₂ in the gas were on average 0.33 eV too low (21%), and its energies to free an H atom 0.48 eV too high (18%). Some of the measured barriers count from H₂ dissolved in the oxide, which could move that first error by 0.1 eV (6%) either way. Those are all in Si, SiGe, SiC or SiO₂, and no other material's, passivant's or step's energy was checked. For Al₂O₃ on In-terminated InP(001), the HSE06 barrier for electrons from the valence edge of InP into amorphous Al₂O₃, as a mean over its interfaces, is 0.16 eV (4%) over the median of 2 laboratories' measurements, which span 0.6 eV. On Al₂O₃ on In-terminated InP(001): The disorder of so small a cell leaves a built-in field of about 0.5 V/nm in the film, in HSE06, which shifts its levels with depth."], "members": [{"member": "a dangling bond on In, backed by two P and one O, at H114, 0.5 Å into the InP from interface 1, the upper cation-terminated (001) face of InP under Al₂O₃", "note": "In HSE06 and r²SCAN H263 ends on P93 alone, and not midway in a bond.", "HSE06": 0.49, "HISS": 0.31, "r²SCAN": 0.74}, {"member": "a dangling bond on In, backed by two P and one O, at H122, 0.4 Å into the InP from interface 2, the lower cation-terminated (001) face of InP under Al₂O₃", "note": "In HSE06 In2 doesn't end bare, but bonded to O121 too. In HSE06 and r²SCAN H263 ends on P10 alone, and not midway in a bond. In r²SCAN another route's end, with the products placed otherwise, lies 0.66 eV under this one's, so the barrier from there is that much higher. The two paths differ in whether In1–O121 changes, so some of the functionals' spread may come from that.", "HSE06": 0.37, "HISS": 0.4, "r²SCAN": 0.51}], "agreement": {"margin": 0.05, "all methods": {"on_each_member's_sign": {"agree": 2, "disagree": 0}, "on_each_pair's_order": {"agree": 0, "disagree": 1}}, "HISS against HSE06": {"on_each_member's_sign": {"agree": 2, "disagree": 0}, "on_each_pair's_order": {"agree": 0, "disagree": 1}, "mean_difference": -0.075, "mean_absolute_difference_as_percent_of_the_mean_size": 24.4, "mean_absolute_difference_in_changes_between_members_as_percent_of_their_mean_size": 175.0}, "r²SCAN against HSE06": {"on_each_member's_sign": {"agree": 2, "disagree": 0}, "on_each_pair's_order": {"agree": 1, "disagree": 0}, "mean_difference": 0.195, "mean_absolute_difference_as_percent_of_the_mean_size": 45.3, "mean_absolute_difference_in_changes_between_members_as_percent_of_their_mean_size": 91.7}}}]}